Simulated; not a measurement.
{"formula": "LiAg5F8", "space_group": "C2", "property": "refractive index and optical absorption", "method": {"name": "r²SCAN by independent particles, moved to HSE06's gap, without excitons, local fields, phonons or spin–orbit coupling", "program": "dft", "known_error": "We have no test on magnets, and in our tests on 54 other crystals with direct gaps over 1.2 eV, it missed the refractive index measured below the gap by 3% on average."}, "notes": ["The onsets share the error of HSE06's gap. We have no test on such magnets, and in our tests on 44 magnetic insulators of 3d metals HSE06 missed the measured gap by 0.7 eV on average.", "Coordinates of k are in the reciprocal axes of the conventional cell.", "The remaining notes are on the crystal's structure and ground state.", "r²SCAN can choose the wrong magnetic order, or give one to a crystal that really has none."], "caution": "Some of these results are doubtful; see the notes after them.", "structure": {"cell": {"a": 9.539, "b": 6.957, "c": 6.952, "beta": 126.56}, "sites": [["Li", "2a", 0, 0, 0], ["Ag", "2b", 0, 0.8988, 0.5], ["Ag", "4c", 0.1684, 0.5063, 0.9445], ["Ag", "4c", 0.214, 0.2442, 0.5304], ["F", "4c", 0.0439, 0.8172, 0.8395], ["F", "4c", 0.0933, 0.2065, 0.7848], ["F", "4c", 0.1528, 0.4643, 0.2327], ["F", "4c", 0.2494, 0.0509, 0.2759]], "relaxed_in": "r²SCAN", "starting_structure": "a calculated one from the Alexandria database"}, "values": {"refractive_index_at_long_wavelengths": 2.51, "electronic_permittivity": 6.45, "refractive_index_at_589_nm": 1.1, "refractive_index_at_589_nm_by_polarisation": {"along c": 0.84, "perpendicular to the bc plane": 1.14, "along b": 1.32}, "birefringence_at_long_wavelengths": 0.84, "birefringence_at_589_nm": 0.487, "abbe_number": null, "onset_of_direct_absorption_at_1_per_μm_eV": 1.54, "onset_above_band_gap_eV": 0.12, "onset_of_direct_absorption_at_10_per_μm_eV": 1.56, "direct_absorption_at_589_nm_per_μm": 40, "efficiency_of_an_ideal_solar_cell_0.5_μm_thick_by_direct_absorption_percent": 28.3}, "ground_state": {"method": "r²SCAN", "program": "dft", "energy_above_hull_meV_per_atom": 33, "magnetic_order": "antiferromagnetic", "kind_of_order_is_decided_in_this_method": null}, "notes_on_the_results": {"notes": ["Every transition is moved up by 0.99 eV, which makes the least direct gap 1.54 eV, as in HSE06. The band gap in HSE06 is 1.42 eV, and without phonons nothing is absorbed between the two.", "The transition across r²SCAN's least direct gap, at a point near k = (0.46, 0.22, −0.09), is weak: its Kane energy 2|p|²/m is 0.02 eV, as a mean over polarisations. No transition at that point up to 3.0 eV higher has a mean Kane energy of 1 eV. But absorption is strong just above that gap, so the transition across the least direct gap doesn't describe the edge.", "Up to 9 eV, the mean ε₂, smoothed by 0.1 eV, has a peak of 20 at 1.7 eV.", "Light of 589 nm lies above the direct gap, so the index there is the real part of a complex one, which we haven't tested and which can change fast with the wavelength. The mean index doesn't rise from 656 nm to 486, where it is 2.31 and 1.03, so it has no Abbe number.", "The mean indices, the absorption, its onsets and the efficiency are from n and k averaged over the three principal polarisations, whose permittivities are the eigenvalues of the complex tensor. The electronic permittivity is the mean of those eigenvalues in the static limit, and so needn't be the mean index squared. At 589 nm the three polarisations have indices of 0.84, 1.14 and 1.32, and coefficients 4πk/λ of 72, 25 and 24 per μm. Where the polarisations differ much, a real film or powder can be far from their mean, depending on its grains' size and orientation. For the first polarisation, ε₁ is negative, and a flat face would reflect 77% of the light, so the coefficient says how fast light dies away inside the crystal, and not how much of a beam is absorbed. Strong transitions at lower photon energies push at least one polarisation's ε₁ near or below zero there. Local fields and those transitions' lifetimes would move and weaken that resonance, so the values at this wavelength are only rough.", "Sunlight (AM1.5G) offers 32.2 mA/cm² above the band gap of 1.42 eV, of which a film 500 nm thick on a mirror, with no reflection at its front, absorbs 27.6 by direct transitions. With only the radiative loss of a perfect absorber with that gap, a film's efficiency would be 28.3%. That is as uncertain as the absorption near the edge.", "The shift exceeds the gap that it corrects, so the strength of the absorption near the edge is uncertain. Where that absorption is strong, the index is uncertain too, even at long wavelengths. In a magnet one shift for all transitions is crude, and those within an ion's own shell, which colour many such crystals, are missing.", "The remaining notes are on the crystal's structure and ground state.", "The crystal's relaxation began in space group I-4 with 14 atoms in the primitive cell, and didn't keep that symmetry.", "Without a U, the gap in r²SCAN of a compound with moments on an open d shell can be several times too narrow."]}, "run_times": {"this_property": ["HSE06 single point with band energies (14 atoms, 45 k-points, bands at 9 k-points, spin-polarised): 36 s on 16 vCPUs (AMD EPYC).", "r²SCAN single point with independent-particle optics (14 atoms, 8×8×8 k-mesh, 118 bands, k·p interpolation between the k-points, spin-polarised): 3.7 min on 16 vCPUs (Intel Xeon).", "r²SCAN single point with independent-particle optics (14 atoms, 8×8×8 k-mesh, 1 k-point for the optics, 19 empty bands, spin-polarised): 4.2 min on 16 vCPUs (Intel Xeon).", "Together these used 2.3 vCPU-hours."]}}